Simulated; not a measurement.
{"material": "amorphous Ta₄₀Si₃₆Sc₂₄ oxide", "family": "silicate, aluminate and oxynitride glasses", "design": {"Al": 0, "Mg": 0, "Sr": 0, "La": 0, "Y": 0, "Sc": 24, "Ta": 40, "Ti": 0, "nitrogen": 0}, "nominal_atomic_percent": {"Ta": 12.99, "Si": 11.69, "Sc": 7.79, "O": 67.53}, "method": "A learned potential (a NEP fitted to r²SCAN) cooled 16 melts of about 401 atoms from 3568 K at 7 K/ps in LAMMPS. Anions were kept from pairing in the melts, and any percentage of N in the name is of the anions. The densities and neighbours are the potential's, at 300 K, over the 16 that stayed amorphous. The mean coordination counts the anions around a cation, which lie within 2.75 Å of Sc, 2.1 Å of Si and 2.6 Å of Ta. The neighbours are counted in the same way. The rest are means over small cells, which the potential quenched faster. r²SCAN in the DFT code relaxed the atoms without spin, in a cell whose volume the potential had set, and HSE06 was run on the result. A gap lies between a cell's highest filled and lowest empty levels at Γ, so tail and defect states count. The formation energy is from the elements' crystals and O₂ and N₂ molecules, with no correction. The quench is many orders of magnitude faster than any real melt's, and the glass has no hydrogen or pores, so a deposited film may be denser or lighter. This composition may crystallise or unmix when it is really melted.", "check_against_measurements": {"summary": "This method's density was compared with 56 measurements on bulk silicate, aluminate and oxynitride glasses, of which 23 were new after the potential's last refit. It was 4% low on average and 11% low at worst, in the only glass with Ta, and a change between two glasses was off by 3.7% (root mean square). Only one glass had Ti, and every one with nitrogen also had Mg, Sr, Sc, Y or La. The number density is the same quantity over the known mean mass, so it has the same errors. No deposited film was compared, and nor was any gap, formation energy or coordination number.", "properties": {"density": {"bar": "met", "least_change_taken_as_resolved": "8%"}, "number density": {"bar": "met", "least_change_taken_as_resolved": "8%"}}}, "density_g_per_cm3": {"mean": 4.761, "standard_error": 0.018}, "atoms_per_nm3": {"mean": 69.781, "standard_error": 0.248}, "mean_coordination": {"mean": 5.025, "standard_error": 0.013}, "formation_energy_ev_per_atom": {"mean": -3.091, "standard_error": 0.004}, "r2scan_gap_ev": {"mean": 3.914, "standard_error": 0.034}, "hse06_gap_ev": {"mean": 5.03, "standard_error": 0.029}, "each_glass_density_g_per_cm3": [4.697, 4.757, 4.631, 4.721, 4.793, 4.766, 4.872, 4.679, 4.718, 4.744, 4.722, 4.864, 4.796, 4.82, 4.705, 4.885], "neighbours": {"Sc": {"O": {"number": 5.774, "distance_angstrom": 2.157}}, "Si": {"O": {"number": 4.004, "distance_angstrom": 1.63}}, "Ta": {"O": {"number": 5.494, "distance_angstrom": 1.983}}}, "small_cells": {"asked": 6, "relaxed": 6, "with_hse06": 6, "whose_relaxation_ended_early": 0, "with_crystalline_order": 0}, "run_times": ["a learned potential's quench at 7 K/ps in LAMMPS, 4 melts to a run, 4 runs (397 to 403 atoms): 3,892 to 3,955 s each on 4 vCPUs (AMD EPYC).", "a learned potential's quench of 6 small cells in LAMMPS (77 atoms): 203 s on 4 vCPUs (AMD EPYC).", "r²SCAN relaxation, 6 runs (77 atoms): 33 to 168 s each on 16 vCPUs (AMD EPYC, Intel Xeon).", "r²SCAN single point, 6 runs (77 atoms): 6 to 21 s each on 16 vCPUs (AMD EPYC, Intel Xeon).", "HSE06 single point, 6 runs (77 atoms): 34 to 95 s each on 16 vCPUs (AMD EPYC, Intel Xeon)."]}